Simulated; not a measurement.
{"formula": "Cu6OF11", "space_group": "P1", "property": "band gap", "method": {"name": "HSE06, without phonons or spin–orbit coupling", "program": "dft", "known_error": "In our tests on nine magnetic oxides of copper, HSE06's gap was always wider than the measured one, by 1.4 eV on average."}, "notes": ["Whether the gap is direct is left open, since the calculated cell is nearly 3 copies of a smaller one, whose bands it folds together.", "HSE06 can hold up moments and open a false gap in a compound of more than divalent copper that is really a metal.", "The remaining notes are on the crystal's structure and ground state.", "r²SCAN can choose the wrong magnetic order, or give one to a crystal that really has none."], "caution": "The crystal's structure or ground state is in some doubt; see the notes after the results.", "structure": {"cell": {"a": 5.613, "b": 5.909, "c": 7.024, "alpha": 74.38, "beta": 72.2, "gamma": 66.95}, "sites": [["Cu", "1a", 0, 0, 0], ["Cu", "1a", 0.0078, 0.0143, 0.4876], ["Cu", "1a", 0.3151, 0.3839, 0.1505], ["Cu", "1a", 0.3309, 0.3501, 0.6534], ["Cu", "1a", 0.6752, 0.6735, 0.8266], ["Cu", "1a", 0.6922, 0.685, 0.3167], ["O", "1a", 0.0283, 0.6718, 0.1655], ["F", "1a", 0.0814, 0.1108, 0.1975], ["F", "1a", 0.2407, 0.2817, 0.4403], ["F", "1a", 0.3267, 0.7383, 0.4722], ["F", "1a", 0.3576, 0.9561, 0.8422], ["F", "1a", 0.4062, 0.4445, 0.8596], ["F", "1a", 0.5976, 0.5962, 0.1123], ["F", "1a", 0.631, 0.096, 0.135], ["F", "1a", 0.692, 0.295, 0.5039], ["F", "1a", 0.7617, 0.7626, 0.5412], ["F", "1a", 0.9238, 0.9267, 0.7806], ["F", "1a", 0.9769, 0.3708, 0.8176]], "relaxed_in": "r²SCAN", "starting_structure": "a calculated one from the Materials Project"}, "values": {"band_gap_eV": 2.06, "gap_type": null, "least_direct_gap_eV": null}, "ground_state": {"method": "r²SCAN", "program": "dft", "energy_above_hull_meV_per_atom": 38, "band_gap_eV": 0.4, "magnetic_order": "ferrimagnetic", "kind_of_order_is_decided_in_this_method": false}, "notes_on_the_results": {"notes": ["The remaining notes are on the crystal's structure and ground state.", "The magnetic order is undecided, since the lowest states are too close to rank with confidence."]}, "run_times": {"this_property": ["HSE06 single point with band energies (18 atoms, 48 k-points, bands at 7 k-points, spin-polarised): 1.8 min on 16 vCPUs (Intel Xeon)."]}}